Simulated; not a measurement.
{"formula": "Pt2ZrGa", "space_group": "Cmcm", "property": "dilute substitutional solute", "of": {"solute": "Te"}, "method": {"name": "r²SCAN supercell, relaxed in a fixed cell and corrected for its strain", "program": "dft", "known_error": "In pure non-magnetic metals, plain r²SCAN missed 22 measured heats of solution by 0.13 eV on average and up to 0.5, 32 changes of volume by 0.6 Å³ and up to 3.8, with transition metals' the worst, and 18 bindings with a vacancy by 0.07 eV and up to 0.2, and all three heats at saturation were 0.3 to 0.7 eV too high; no compound was checked."}, "notes": ["One atom of Te took the place of one of Ga or Zr or Pt in a supercell of 48 atoms that repeats every 10.3 Å, and the atoms were relaxed in the fixed cell. Each of three unlike sites was calculated.", "The values leave out spin–orbit coupling."], "values": {"replaces": "Ga", "heat_of_solution_from_its_element_eV": 1.06, "chemical_potential_of_the_replaced_atom_for_that_heat_from_its_element_eV": -0.72, "heat_of_solution_at_saturation_eV": 1.81, "change_of_volume_Å3_per_solute_atom": 10.5}, "structure": {"cell": {"a": 3.653, "b": 10.254, "c": 7.146}, "sites": [["Pt", "8f", 0, 0.1296, 0.0492], ["Zr", "4c", 0, 0.4543, 0.25], ["Ga", "4c", 0, 0.7358, 0.25]], "relaxed_in": "r²SCAN", "starting_structure": "a calculated one from the Alexandria database"}, "ground_state": {"method": "r²SCAN", "program": "dft", "energy_above_hull_meV_per_atom": 34, "magnetic_order": "none"}, "notes_on_the_results": {"notes": ["Its heat of solution on Ga is 1.06 eV, counted from trigonal Te (space group P3_121). That is for the growth of the host that favours the solute most, with a chemical potential, counted from the element at 0 K, of −0.72 eV for Ga, in equilibrium with solid ZrPt₃ from the Materials Project and solid ZrPtGa from the Materials Project. The heat would be 1.99 eV on Zr and 2.34 eV on Pt, in the growth that favours each. So those differences needn't be site preferences. The Te prefers the site of Ga to that of Pt by 1.28 eV where the host is grown poorest in Ga, and the site of Ga to that of Zr by 0.79 eV where it is poorest in Zr or Pt. At saturation the heat on Ga is 1.81 eV, with chemical potentials, counted from the elements at 0 K, of −0.61 eV for Te and −0.58 eV for Ga, in equilibrium with solid PtGa from Alexandria, solid ZrPt₃ from the Materials Project and solid ZrTe₂ from the Materials Project. That heat depends on how stable solid PtGa really is, for which only a predicted structure was used. The higher the heat at saturation, the less dissolves.", "With the Te on Ga, relaxing moves the nearest atoms: 6 Pt by 0.17 Å outwards on average; 3 Zr by 0.05 Å outwards on average. The Te ends 0.03 Å off the site, and as nearest neighbours has 6 Pt at 2.70 to 2.74 Å and 3 Zr at 2.89 to 2.97 Å. By the cell's stress and the host's bulk modulus, each atom of Te would swell the crystal by 10.5 Å³, or 63% of a mean atom's volume. For the fixed cell's strain, 0.05 eV has been taken off its energy there. For a large misfit, larger cells changed the heats by up to 0.2 eV in our three tests, and may change them by more. This state has no moments, and no run started with one on the solute.", "On Zr the Te would change the volume by +5.5 Å³, and has 3 Ga at 2.74 to 3.03 Å and 8 Pt at 2.82 to 3.10 Å. On Pt it would change the volume by +12.2 Å³, ends 0.55 Å off the site, and has 2 Pt at 2.58 to 2.84 Å, 3 Ga at 2.84 to 2.92 Å and 4 Zr at 2.87 to 2.94 Å.", "No site between the atoms was calculated. Each cell was relaxed again after the Te had been pushed 0.3 Å off its place, so that no symmetry could hold it. That gained no more than 0.02 eV. A lower form may still have been missed. Zero-point motion and the entropy of vibrations are left out.", "The remaining notes are on the crystal's structure and ground state.", "The crystal lies 34 meV per atom above another structure of this formula, one from our own calculations in space group P6_3/mmc."]}, "run_times": {"this_property": ["Choice of a supercell: 3 s on 16 vCPUs (Intel Xeon).", "r²SCAN single point, 9 runs: from 10 s (8 atoms, 1,152 k-points) to 2.4 min (48 atoms, 192 k-points) on 16 vCPUs, summing to 10 min.", "r²SCAN relaxation in a fixed cell, 9 runs (48 atoms, 3×3×3 k-mesh): from 27 s (4 steps) to 3.3 min (5 steps) on 16 vCPUs (Intel Xeon), summing to 15 min.", "Together these used 6.9 vCPU-hours.", "Its runs, timed or not, include those on the perfect crystal, but not any shared ones behind its elements' energies and its competing phases."]}}